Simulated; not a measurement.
{"step": "Si–Si + H₂O → Si–OH + H–Si", "site": "a vacancy of O", "place": "0.8 Å into the amorphous SiO₂ from interface 2, the first interface of SiO₂ with HfO₂", "stack": "Al-doped HfO₂/SiO₂ on Si(001)", "series": ["the reactions of one O vacancy (at O267, a vacancy of O) in a stack of Al-doped HfO₂/SiO₂ on Si(001), by the reagent"], "model": "The clean cell has 290 atoms and is 10.9 × 10.9 Å in the plane. It repeats 16 Å of Si, 6 Å of amorphous SiO₂, 11 Å of amorphous HfO₂ and 5 Å of amorphous SiO₂, with no vacuum. The cell is a periodic stack of 16 Å of Si(001), at its own r²SCAN lattice in the plane, and 11 Å of amorphous HfO₂, of about 9.2 g/cm³, with 6 Å of amorphous SiO₂ between them on each side. Two Al atoms (1.7×10¹⁴ cm⁻²) lie at each interface of the SiO₂ with the HfO₂, as a dipole layer. The channel's two faces have 24 Si–O and 4 Si–H bonds, and 2 Si–Si between their own atoms. The film has just enough oxygen to close every shell. The learned potentials NEP89 and PET-MAD melted the film and cooled it over about 160 ps, with restraints that kept the faces' chosen bonds, the layers and a small dipole, and kept it from crystallising. It was chosen from several such quenches for a clean gap and a weak field in the channel, in r²SCAN. r²SCAN made and undid 24 defects in it, to let it settle, and relaxed its atoms and its period. A real interface has many local structures, and this is only one model.", "method": "Plane-wave PAW DFT in our DFT code, with waves that fade out about a cutoff of 510 eV and end at 561, the one k-point (¼, ¼, ¼) and 0.01 eV of Gaussian smearing. A model of springs sketched routes for this step, with its possible partners and the sides from which they meet. A learned potential followed those, and proposed 4 routes. The meta-GGA r²SCAN took a single point at each one's top, and relaxed the ends of each, with all atoms free in a fixed lattice. It ran a climbing-image nudged elastic band of five inner images on 2 of them, and the one with about the lowest top is given, with a preference for the named bonds and for low ends. The screened hybrid HSE06 then relaxed that route's ends and band again. The values in the double range-separated hybrid HISS are single points on HSE06's structures. The values in r²SCAN+rVV10 and the GGA RPBE are single points on r²SCAN's structures. The periodic images of each stage's fitted dipole are removed by this study's own model of layered dielectrics. Every functional's start, top and end were solved with a search for lower electronic states. This is one step at one site of one model, and another mechanism can be lower. The energies have no vibrations, tunnelling or temperature.", "known_errors": "Against 10 measured activation energies of H₂'s reaction with dangling bonds and of the H's loss, with zero-point terms, HSE06 was 0.35 eV off on average (16% of their size). That missed our marks, but beat predicting no change between like cases. The others' mean misses were: HISS 0.36 eV (17%), r²SCAN 0.39 eV (18%). At the Si and Ge of a channel, its barriers counted from H₂ in the gas were on average 0.33 eV too low (21%), and its energies to free an H atom 0.48 eV too high (18%). Some of the measured barriers count from H₂ dissolved in the oxide, which could move that first error by 0.1 eV (6%) either way. Those are all in Si, SiGe, SiC or SiO₂, and no other material's, passivant's or step's energy was checked. In 162 cases drawn at random, a wider search from another seed found a top over 0.1 eV lower in r²SCAN for 11, by up to 1.05 eV (65% of its barrier). In 124 cases, VASP's r²SCAN barrier on the same structures differed by 0.01 eV on average (0.9%). A site alone was relaxed once from the clean stack's structure, with no search for lower forms. ", "notes": ["In HSE06 and r²SCAN the program warned that an end may lie above its minimum, which would make the barrier from it too low.", "In HSE06 an atom over 5 Å away moves by over 0.4 Å between the ends, so the energies may include a change in the stack itself.", "The two paths differ in whether Hf151–O281 and Hf151–O247 change, so some of the functionals' spread may come from that."], "conventions": "The reaction energy is the end's less the start's. Each is this route's own local minimum, with the reactants or the products side by side, and their lowest form can lie well under it. Atoms keep their numbers in the clean stack, but for added ones and the site's own H, which follow those, and z runs across the layers. Each near atom is given in one periodic image, so a bond may cross the cell's edge. An IAO charge is an atom's charge in our DFT code's intrinsic atomic orbitals.", "bonds_in_HSE06": {"broken": ["Si120–Si211", "Hf151–O281", "O291–H293"], "formed": ["Si120–O291", "O124–Al198", "Hf151–O247", "Al198–O291", "Si211–H293", "Hf213–O254"]}, "barrier_eV": {"HSE06": 1.59, "HISS": 1.79, "r²SCAN": 1.56, "r²SCAN+rVV10": 1.56, "RPBE": 1.57}, "reverse_barrier_eV": {"HSE06": 2.84, "HISS": 3.18, "r²SCAN": 2.86, "r²SCAN+rVV10": 2.86, "RPBE": 2.39}, "reaction_energy_eV": {"HSE06": -1.25, "HISS": -1.39, "r²SCAN": -1.3, "r²SCAN+rVV10": -1.3, "RPBE": -0.82}, "eV over the neutral site alone and H₂O in the gas": {"start": {"HSE06": 0.28, "HISS": 0.2, "r²SCAN": 0.07, "r²SCAN+rVV10": -0.15, "RPBE": 0.75}, "top": {"HSE06": 1.87, "HISS": 1.99, "r²SCAN": 1.63, "r²SCAN+rVV10": 1.42, "RPBE": 2.32}, "end": {"HSE06": -0.97, "HISS": -1.19, "r²SCAN": -1.23, "r²SCAN+rVV10": -1.45, "RPBE": -0.07}}, "agreement_of_the_functionals": {"spread_of_the_barrier": "0.23 eV, or 14% of HSE06's barrier", "all_give_the_reaction_energy_one_sign": true}, "paths": {"HSE06": {"distance_along_it_angstrom": [0.0, 1.95, 4.13, 5.97, 7.67, 9.51, 11.46], "uncorrected_energy_eV": [0.0, 0.22, 1.57, -1.21, -1.27, -1.19, -1.27], "lengths_angstrom": {"Si120–Si211": [2.42, 2.49, 3.14, 3.47, 3.58, 3.7, 3.67], "Si120–O291": [2.6, 2.41, 1.85, 1.64, 1.65, 1.7, 1.71], "O124–Al198": [2.64, 2.55, 2.1, 2.09, 1.94, 2.01, 2.09], "Hf151–O247": [3.28, 3.0, 2.43, 2.41, 2.41, 2.37, 2.4], "Hf151–O281": [2.45, 3.04, 3.5, 3.58, 3.56, 3.54, 3.29], "Al198–O291": [3.52, 3.1, 3.13, 3.15, 2.74, 2.0, 1.98], "Si211–H293": [3.23, 2.63, 1.93, 1.44, 1.45, 1.44, 1.45], "Hf213–O254": [3.31, 2.69, 2.27, 2.19, 2.11, 2.05, 2.06], "O291–H293": [0.97, 0.96, 1.04, 2.18, 2.24, 2.14, 2.19]}}, "r²SCAN": {"distance_along_it_angstrom": [0.0, 1.84, 3.75, 5.79, 7.57, 9.46, 11.35], "uncorrected_energy_eV": [0.0, 0.29, 1.56, -1.33, -1.22, -1.2, -1.3], "lengths_angstrom": {"Si120–Si211": [2.46, 2.52, 3.11, 3.44, 3.62, 3.69, 3.61], "Si120–O291": [2.59, 2.4, 1.88, 1.65, 1.66, 1.71, 1.71], "O124–Al198": [2.64, 2.48, 2.11, 2.03, 1.94, 2.01, 2.13], "Al198–O291": [3.29, 3.08, 3.06, 3.19, 2.41, 1.99, 2.02], "Si211–H293": [3.19, 2.56, 1.9, 1.45, 1.45, 1.43, 1.46], "Hf213–O254": [2.93, 2.58, 2.27, 2.19, 2.08, 2.05, 2.05], "O291–H293": [0.97, 0.97, 1.07, 2.21, 2.23, 2.13, 2.25]}}}, "hydrogen's_vibrations_in_r²SCAN": {"moving_atoms_with_all_others_held": ["H293"], "harmonic_modes_per_cm": {"start": [616, 1197, 3516], "top": [14, 1112, 2001], "end": [765, 958, 2340]}, "note": "The top's unstable mode needs atoms that are held here, so it isn't among these, and the top's zero-point term keeps a mode too many.", "zero_point_energy_to_add_eV": {"barrier": {"H": -0.137, "D": -0.097}, "reverse_barrier": {"H": -0.058, "D": -0.041}, "reaction_energy": {"H": -0.078, "D": -0.056}}}, "rates": {"about": "Estimates as (kT/h) exp(−barrier/kT), with any zero-point term above, and with no entropy or tunnelling. They are for atoms that already lie as at that end, so the supply of a reactant isn't in them. A barrier under 0.15 eV has none, nor has a path with no top between its ends, or an end that is held or that lies over a dip. The isotope ratio is from the harmonic partition functions of the modes above. An error of 0.1 eV is a factor of 18 at 125 °C, and of 6 at 400 °C.", "forward at 125 °C": {"log10_per_second": {"HSE06": -5.5, "HISS": -8.0, "r²SCAN": -5.1, "r²SCAN+rVV10": -5.1, "RPBE": -5.2}, "spread_in_decades": 2.9, "rate_over_that_with_D_for_every_moving_H": 2.5}, "forward at 400 °C": {"log10_per_second": {"HSE06": 2.3, "HISS": 0.8, "r²SCAN": 2.5, "r²SCAN+rVV10": 2.5, "RPBE": 2.4}, "spread_in_decades": 1.7, "rate_over_that_with_D_for_every_moving_H": 1.6}, "reverse at 125 °C": {"log10_per_second": {"HSE06": -22.3, "HISS": -26.6, "r²SCAN": -22.5, "r²SCAN+rVV10": -22.5, "RPBE": -16.6}, "spread_in_decades": 10.0, "rate_over_that_with_D_for_every_moving_H": 1.3}, "reverse at 400 °C": {"log10_per_second": {"HSE06": -7.7, "HISS": -10.2, "r²SCAN": -7.8, "r²SCAN+rVV10": -7.8, "RPBE": -4.3}, "spread_in_decades": 5.9, "rate_over_that_with_D_for_every_moving_H": 1.1}}, "electrons_in_HSE06": {"gap of Si, eV": 1.13, "start": {"iao_charges": {"O291": -0.78, "H292": 0.39, "H293": 0.38, "Si211": 1.34, "Si120": 1.39}, "localised orbitals over the valence edge of Si": [{"eV": -3.08, "spin": "both", "filling": 1.0, "largest_shares": {"Si211": 0.17, "Si120": 0.14, "O281": 0.09, "O291": 0.08}}]}, "top": {"iao_charges": {"O291": -0.68, "H292": 0.44, "H293": 0.28, "Si211": 1.07, "Si120": 1.69}, "localised orbitals over the valence edge of Si": [{"eV": -1.15, "spin": "both", "filling": 1.0, "largest_shares": {"Si211": 0.31, "H293": 0.2, "O291": 0.08, "O284": 0.07}}]}, "end": {"iao_charges": {"O291": -0.78, "H292": 0.42, "H293": -0.23, "Si211": 1.58, "Si120": 1.78}}}, "ends_in_HSE06": {"start": [{"atom": "O291", "bonds_angstrom": {"H292": 0.96, "H293": 0.965}, "bond_angles_degrees": [105.2]}, {"atom": "H292", "bonds_angstrom": {"O291": 0.96}}, {"atom": "H293", "bonds_angstrom": {"O291": 0.965}}, {"atom": "Si211", "bonds_angstrom": {"O167": 1.638, "O152": 1.647, "O284": 1.687, "Si120": 2.417}, "bond_angles_degrees": [103.5, 104.6, 107.3, 109.7, 114.1, 117.0]}, {"atom": "Si120", "bonds_angstrom": {"O254": 1.597, "O134": 1.654, "O281": 1.68, "Si211": 2.417}, "bond_angles_degrees": [101.8, 106.0, 108.4, 111.0, 111.5, 116.9]}], "end": [{"atom": "O291", "bonds_angstrom": {"H292": 0.959, "Si120": 1.713, "Al198": 1.978}, "bond_angles_degrees": [98.2, 124.8, 132.1]}, {"atom": "H292", "bonds_angstrom": {"O291": 0.959}}, {"atom": "H293", "bonds_angstrom": {"Si211": 1.447}}, {"atom": "Si211", "bonds_angstrom": {"H293": 1.447, "O152": 1.601, "O167": 1.616, "O284": 1.667}, "bond_angles_degrees": [100.9, 107.4, 108.7, 111.2, 112.6, 115.6]}, {"atom": "Si120", "bonds_angstrom": {"O281": 1.578, "O134": 1.605, "O254": 1.621, "O291": 1.713}, "bond_angles_degrees": [86.3, 108.9, 110.7, 113.9, 116.2, 116.6]}]}, "near_atoms_in_HSE06_angstrom": {"start": {"H293": [-0.87, 0.85, -1.33], "O291": [-0.03, 1.11, -0.93], "H292": [0.29, 1.83, -1.48], "Si211": [0.56, -1.8, -0.17], "Si120": [2.05, 0.07, 0.22], "O284": [-1.09, -1.5, -0.03], "O167": [0.77, -2.27, -1.73], "O254": [1.47, 1.06, 1.33], "O259": [-2.46, 0.68, -1.79], "O134": [2.56, 0.91, -1.11], "O281": [3.44, -0.51, 0.96], "Al198": [0.63, 2.09, 2.38], "O152": [0.81, -3.08, 0.83], "O215": [-1.14, -1.12, -3.11], "O139": [-0.28, 3.24, 1.42], "Si147": [-2.37, -2.0, 0.81], "O265": [-2.48, 2.8, -0.25], "Si236": [-0.36, -2.51, -2.86], "O222": [-2.58, -1.09, 2.16], "O140": [-0.46, 1.36, 3.56], "Si122": [-3.39, 1.56, -0.79], "Si278": [-2.6, -0.47, -2.93], "O124": [2.25, 0.7, 3.94], "Hf197": [0.41, -0.3, 4.47], "O195": [-1.93, -3.49, 1.5], "Si138": [2.91, 2.44, -1.5], "O253": [-1.36, -3.66, -2.35], "O228": [1.66, 3.32, -2.11], "O170": [3.48, 3.14, -0.16], "Hf213": [3.12, 3.92, 1.58], "Hf173": [0.02, -4.87, 1.22], "Hf151": [3.85, -0.46, 3.38], "O210": [-0.48, -5.36, -0.58], "O102": [0.77, 3.01, -4.52], "Si257": [1.19, 4.12, -3.46], "O247": [3.94, 1.55, 5.98]}, "top, those over 0.1 Å from the start": {"H293": [0.0, 0.0, 0.0], "O291": [0.25, 0.95, -0.35], "H292": [-0.09, 1.08, -1.25], "Si211": [0.25, -1.91, 0.02], "Si120": [2.05, 0.66, -0.03], "O284": [-1.46, -1.75, -0.11], "O167": [0.68, -2.29, -1.55], "O254": [2.03, 1.74, 1.21], "O259": [-2.3, 0.77, -1.78], "O134": [2.45, 1.35, -1.43], "O281": [3.13, -0.46, 0.31], "Al198": [0.81, 1.99, 2.54], "O152": [0.54, -3.26, 0.94], "O139": [-0.26, 3.12, 1.59], "Si147": [-2.72, -2.11, 0.8], "O265": [-2.34, 2.79, -0.22], "O222": [-2.85, -1.18, 2.17], "O140": [-0.51, 1.25, 3.52], "Si122": [-3.3, 1.62, -0.82], "Si278": [-2.55, -0.4, -2.88], "O124": [2.0, 0.67, 3.65], "Hf197": [0.3, -0.42, 4.43], "O195": [-2.25, -3.55, 1.54], "Si138": [3.04, 2.84, -1.69], "O228": [1.86, 3.82, -2.18], "O170": [3.69, 3.37, -0.31], "Hf213": [3.07, 3.74, 1.51], "Hf173": [-0.01, -5.11, 1.22], "Hf151": [3.8, -0.39, 3.75], "O210": [-0.47, -5.46, -0.62], "O102": [0.89, 3.08, -4.51], "Si257": [1.23, 4.34, -3.57], "O247": [3.84, 1.17, 5.62]}, "end, those over 0.1 Å from the start": {"H293": [1.15, -1.08, -0.29], "O291": [0.77, 0.54, 1.13], "H292": [0.0, 0.13, 0.72], "Si211": [0.29, -2.25, -0.36], "Si120": [2.29, 0.75, 0.36], "O284": [-1.28, -1.73, -0.15], "O167": [0.59, -2.75, -1.87], "O254": [2.56, 1.92, 1.45], "O259": [-2.31, 0.62, -1.76], "O134": [2.2, 1.41, -1.1], "O281": [3.33, -0.43, 0.53], "Al198": [0.94, 1.98, 2.48], "O152": [0.65, -3.3, 0.8], "O215": [-1.14, -1.25, -3.15], "O139": [-0.12, 3.16, 1.47], "Si147": [-2.56, -2.12, 0.78], "O265": [-2.24, 2.7, -0.24], "Si236": [-0.53, -2.73, -3.05], "O222": [-2.66, -1.15, 2.11], "Si122": [-3.25, 1.55, -0.83], "O124": [2.1, 0.74, 3.7], "O195": [-2.1, -3.56, 1.5], "Si138": [2.93, 2.8, -1.58], "O253": [-1.61, -3.81, -2.55], "O228": [1.81, 3.76, -2.22], "O170": [3.64, 3.51, -0.32], "Hf213": [3.21, 3.86, 1.56], "Hf173": [0.06, -5.15, 1.21], "Hf151": [3.91, -0.33, 3.77], "Si257": [1.14, 4.28, -3.58], "O247": [3.92, 1.22, 5.61]}}, "other_routes_in_r²SCAN": ["Its top lies 1.12 eV under the given one's, and in it Si211–H293 also forms and Si211–O291 doesn't change as named."], "run_times": ["r²SCAN relaxation in our DFT code (290 atoms): 184 s on 16 vCPUs (AMD EPYC).", "r²SCAN single point with a search for lower states in our DFT code, 5 runs (289 to 292 atoms): 177 to 434 s each on 32 vCPUs (AMD EPYC, Intel Xeon).", "sketches of the reaction's routes from a model of springs: 5 s on 2 vCPUs (AMD EPYC).", "searches for saddles and their ends with a learned potential, and not DFT (292 atoms): 164 s on one shared H100.", "r²SCAN single point in our DFT code, 4 runs (292 atoms): 88 to 721 s each on 16 vCPUs (AMD EPYC, AMD EPYC 9755, Intel Xeon).", "r²SCAN relaxation of a reaction's end in our DFT code, 9 runs (289 to 292 atoms): 242 to 616 s each on 16 vCPUs (AMD EPYC, Intel Xeon).", "r²SCAN elastic band in our DFT code, 2 runs (292 atoms): 64 to 121 s each on one H100.", "HSE06 relaxation in our DFT code (290 atoms): 755 s on 32 vCPUs (AMD EPYC).", "HSE06 single point with a search for lower states in our DFT code (290 atoms): 77 s on one H200.", "HSE06 relaxation of a reaction's end in our DFT code, 2 runs (292 atoms): 497 to 736 s each on 32 vCPUs (AMD EPYC).", "HSE06 elastic band in our DFT code (292 atoms): 261 s on one H100.", "HSE06 single point with a search for lower states in our DFT code, 4 runs (289 to 292 atoms): 73 to 74 s each on one H100.", "HSE06 relaxation of a reaction's end in our DFT code (289 atoms): 32 s on one H100.", "HISS single point with a search for lower states in our DFT code, 4 runs (289 to 292 atoms): 93 to 95 s each on one H100.", "HISS single point with a search for lower states in our DFT code (290 atoms): 97 s on one H200.", "RPBE single point with a search for lower states in our DFT code, 5 runs (289 to 292 atoms): 103 to 168 s each on 32 vCPUs (AMD EPYC, Intel Xeon).", "r²SCAN+rVV10 single point with a search for lower states in our DFT code, 5 runs (289 to 292 atoms): 145 to 424 s each on 32 vCPUs (AMD EPYC, Intel Xeon).", "r²SCAN displacements of hydrogen in our DFT code, 3 runs (292 atoms): 311 to 627 s each on 16 vCPUs (AMD EPYC, AMD EPYC 9755, Intel Xeon)."]}